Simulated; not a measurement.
{"formula": "Cs5ThSe4", "space_group": "C2/m", "property": "magnetic ground state among collinear orders", "method": {"name": "r²SCAN+rVV10", "program": "dft", "known_error": "On metals with no moment on V to Ni or in an f shell in our tests, it told rightly whether a magnet has a net moment or is an antiferromagnet in 4 of 7, gave moments to 7 of 18 that have no magnetic order, and made weak magnets' moments several times too large. Its competing phases and elements may have used any of our builds. Put on one zero, their energies agreed within 0.13 meV per atom in nine of ten, but about one magnetic run in fifty ended in another state."}, "notes": ["The values with spin–orbit coupling rest on a further run, with no atom moved and the spins started along c. All the others leave it out.", "The polarisation is averaged over about 0.1 eV."], "caution": "Some of these results are doubtful; see the notes after them.", "structure": {"cell": {"a": 20.926, "b": 4.598, "c": 9.696, "beta": 96.55}, "sites": [["Cs", "2a", 0, 0, 0], ["Cs", "4i", 0.318, 0, 0.6669], ["Cs", "4i", 0.3473, 0, 0.1775], ["Th", "2c", 0, 0, 0.5], ["Se", "4i", 0.1372, 0, 0.565], ["Se", "4i", 0.4895, 0, 0.7003]], "relaxed_in": "r²SCAN+rVV10", "starting_structure": "a calculated one from the Alexandria database"}, "values": {"magnetic_order": "ferromagnetic", "kind_of_order_is_decided_in_this_method": false, "net_moment_μB_per_formula_unit": 0.78, "magnetisation_T": 0.02, "spin_polarisation_at_fermi_level_percent": 27, "with_spin_orbit": {"net_spin_moment_μB_per_formula_unit": 0.76}, "without_it_on_the_same_k_points": {"net_spin_moment_μB_per_formula_unit": 0.76}, "list_of_orders": [{"order": "parallel spins", "energy_meV_per_magnetic_atom": 0}, {"order": "no moments", "energy_meV_per_magnetic_atom": 7.9}]}, "ground_state": {"method": "r²SCAN+rVV10", "program": "dft", "energy_above_hull_meV_per_atom": 88}, "notes_on_the_results": {"notes": ["By their coarse meshes of k-points, the list's energies can be several meV off.", "The magnetic order is undecided, since no order with opposed spins was tried. The values are for parallel spins. The moment lies between the atoms. DFT often gives a metal weak moments that the real one lacks, so this one's may not be real.", "This is the lowest state found from two collinear starts. The list's distances and energies, per magnetic atom, are from rougher runs with fewer k-points, on the structure relaxed from parallel spins. With the two compared states relaxed and with the full k-points, the best other state lies 7.8 meV per magnetic atom higher. Most of the moment lies outside the spheres of the atoms that count as magnetic, so these energies aren't couplings between those atoms' spins. The atoms that count as magnetic here are 4/5 of the Cs."]}}